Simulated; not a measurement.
{"formula": "BaSc2Si3O10", "space_group": "P2_1/m", "property": "Bader charges", "method": {"name": "r²SCAN, with Bader's analysis of the density", "program": "our DFT code", "known_error": "In our tests on over 100 crystals, our DFT code's and VASP's mean charges of an element differed by 0.01 e in the median, and by about 0.3 e at most, in perchlorates, where our DFT code's match a calculation with all the electrons."}, "notes": ["Sites are numbered by element in the order of the structure's list, and are given only where an element's atoms differ by 0.05 e or more.", "A Bader charge is not an oxidation state: in a salt it's usually smaller, and in an alloy it also counts how the atoms share the space.", "Our own script averages the atoms' charges, and gives any maximum of the density on a bond between two like atoms of a non-metal or metalloid to those atoms.", "The remaining notes are on the crystal's structure and ground state.", "The gap in r²SCAN is typically 20 to 30% too narrow, by our tests."], "structure": {"cell": {"a": 5.281, "b": 11.946, "c": 6.603, "beta": 107.19}, "sites": [["Ba", "2e", 0.2395, 0.25, 0.4757], ["Sc", "4f", 0.1518, 0.6018, 0.1777], ["Si", "2e", 0.427, 0.25, 0.0119], ["Si", "4f", 0.3029, 0.5537, 0.7105], ["O", "2e", 0.1239, 0.25, 0.8611], ["O", "2e", 0.6542, 0.25, 0.8929], ["O", "4f", 0.1018, 0.5425, 0.8576], ["O", "4f", 0.1485, 0.6116, 0.4865], ["O", "4f", 0.4565, 0.0609, 0.699], ["O", "4f", 0.4586, 0.1423, 0.1684]], "relaxed_in": "r²SCAN", "starting_structure": "a measured one from the Crystallography Open Database"}, "values": {"mean_charges_e": {"Ba": 1.66, "Sc": 2.17, "Si": 3.32, "O": -1.6}, "charges_of_unlike_sites_e": {"O1": -1.58, "O2": -1.57, "O3": -1.57, "O4": -1.57, "O5": -1.56, "O6": -1.7}, "mean_basin_volumes_Å3": {"Ba": 24.0, "Sc": 8.8, "Si": 2.8, "O": 14.9}}, "ground_state": {"method": "r²SCAN", "program": "our DFT code", "energy_above_hull_meV_per_atom": 0, "magnetic_order": "none"}, "run_times": {"this_property": ["Our DFT code, r²SCAN single point with Bader charges (32 atoms, 96 k-points): 13 s on 16 vCPUs (AMD EPYC)."]}}